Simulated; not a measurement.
{"formula": "Ba2CdAs2", "space_group": "Cmc2_1", "property": "large polarons", "method": {"name": "r²SCAN+rVV10, by Fröhlich's model and Feynman's solution of it, from the band masses, the Born charges and the vibrations at Γ, with the response to a field in r²SCAN", "program": "dft", "known_error": "In our tests on six simple semiconductors and halides, the electrons' coupling lay within 20% of the value that follows from measurements in five (listed by Devreese, arXiv:cond-mat/0004497) and was half of it in CuCl (whose measured phonon we took from memory), and holes, edges of d or f bands and compounds of Pb, Bi or Po weren't tested."}, "notes": ["Spin–orbit coupling is left out. Where an edge is made of the levels of As, other than s levels, it can change that carrier's mass severalfold, and the other values change with the mass.", "Masses are in electron masses, at the polar phonons' energy from each band edge, and α is the Fröhlich coupling. The model leaves out short-range forces, which can trap a carrier whatever its α."], "caution": "Some of these results are doubtful; see the notes after them.", "structure": {"cell": {"a": 4.596, "b": 17.388, "c": 8.071}, "sites": [["Ba", "4a", 0, 0.0388, 0], ["Ba", "4a", 0, 0.204, 0.335], ["Cd", "4a", 0, 0.406, 0.1481], ["As", "4a", 0, 0.1715, 0.7277], ["As", "4a", 0, 0.4403, 0.8001]], "relaxed_in": "r²SCAN+rVV10", "starting_structure": "a measured one from the Crystallography Open Database"}, "values": {"electron_frohlich_coupling": 0.497, "electron_polaron_binding_meV": 10, "electron_polaron_mass_m_e": 0.18, "hole_frohlich_coupling": 0.8, "hole_polaron_binding_meV": 17, "hole_polaron_mass_m_e": 0.41, "mean_longitudinal_polar_phonon_meV": 21}, "ground_state": {"method": "r²SCAN+rVV10", "program": "dft", "energy_above_hull_meV_per_atom": 0, "magnetic_order": "none"}, "notes_on_the_results": {"notes": ["ε∞ is 9.44 and ε₀ is 17.1, and 1/ε∞ − 1/ε₀, as a mean over directions, is 0.0473. The longitudinal polar modes that screen most lie between 18 and 23 meV.", "Electrons, at Γ: the conductivity mass is 0.17, and α uses ⟨√m⟩² = 0.17. Summed over the polar modes, α is 0.50, and with a mean phonon of 21 meV the length √(ħ/2mω) is 32.9 Å. The polaron is bound by 10.4 meV, and its mass is 0.18.", "Holes, at Γ: the conductivity mass is 0.34, and α uses ⟨√m⟩² = 0.42. Summed over the polar modes, α is 0.80, and with a mean phonon of 21 meV the length √(ħ/2mω) is 20.9 Å. The polaron is bound by 16.7 meV, and its mass is 0.41. With the band's anisotropy, the coupling is taken to add to the polaron's mass as α = 1.01 would in a round band. By direction and band, the masses run from about 0.15 to 1.0 or more, so one mass stands for them only roughly.", "With so narrow a calculated gap, ε∞ and a light band's mass can be far off, and the polarons' values with them.", "The remaining notes are on the crystal's structure and ground state.", "Learned potentials relaxed some other structures of this formula and put them higher, and DFT didn't calculate them, so one may still be lower.", "At its size, the gap in r²SCAN+rVV10 is typically 20 to 40% too narrow, by our tests, and can be under half the real one."]}, "run_times": {"this_property": ["r²SCAN+rVV10 finite-difference Γ-point phonons with their ground state (10 atoms, 144 k-points): 2.1 min on 16 vCPUs (AMD EPYC).", "r²SCAN DFPT permittivity and Born charges with their ground state (10 atoms, 144 k-points, 864-point k-mesh for the density and further k-points of its own for the field's response): 1.8 min on 16 vCPUs (AMD EPYC).", "r²SCAN+rVV10 single point with band energies (10 atoms, 80 k-points, bands at 56 k-points): 12 s on 16 vCPUs (AMD EPYC).", "r²SCAN+rVV10 single point with band energies (10 atoms, 80 k-points, bands at 8 k-points): 24 s on 4 vCPUs (Intel Xeon).", "Together these used 67 vCPU-minutes."]}}